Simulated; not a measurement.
{"formula": "Na2Ba(SeO3)2", "space_group": "P-1", "property": "refractive index and optical absorption", "method": {"name": "r²SCAN by independent particles, moved to HSE06's gap, without excitons, local fields, phonons or spin–orbit coupling", "program": "our DFT code", "known_error": "In our tests on 54 crystals with direct gaps over 1.2 eV, it missed the refractive index measured below the gap by 3% on average, while Abbe numbers were about a quarter too high, and absorption near the edge was often only half the measured."}, "notes": ["Local fields, which are strong in a molecule or a molecular ion, would lower the index most along its bonds, and can halve the birefringence.", "Coordinates of k are in the reciprocal axes of the conventional cell.", "The remaining notes are on the crystal's structure and ground state.", "The gap in r²SCAN is typically 20 to 30% too narrow, by our tests."], "values": {"refractive_index_at_long_wavelengths": 1.72, "electronic_permittivity": 2.96, "refractive_index_at_589_nm": 1.75, "refractive_index_at_589_nm_by_polarisation": {"at 18° from c": 1.65, "at 53° from a": 1.78, "at 23° from b": 1.8}, "birefringence_at_long_wavelengths": 0.132, "birefringence_at_589_nm": 0.142, "abbe_number": 38, "onset_of_direct_absorption_at_1_per_μm_eV": 5.77, "onset_above_band_gap_eV": 0.07, "onset_of_direct_absorption_at_10_per_μm_eV": 5.88, "direct_absorption_at_589_nm_per_μm": 0, "efficiency_of_an_ideal_solar_cell_0.5_μm_thick_by_direct_absorption_percent": 0.0}, "structure": {"cell": {"a": 4.728, "b": 5.805, "c": 7.69, "alpha": 79.73, "beta": 73.66, "gamma": 67.41}, "sites": [["Na", "2i", 0.4918, 0.6865, 0.3239], ["Ba", "1a", 0, 0, 0], ["Se", "2i", 0.161, 0.2911, 0.3379], ["O", "2i", 0.1169, 0.5772, 0.221], ["O", "2i", 0.1995, 0.7271, 0.6342], ["O", "2i", 0.3847, 0.0839, 0.1774]], "relaxed_in": "r²SCAN", "starting_structure": "a calculated one from the Alexandria database"}, "ground_state": {"method": "r²SCAN", "program": "our DFT code", "energy_above_hull_meV_per_atom": 65, "magnetic_order": "none"}, "repeats": [{"of": "an absorption spectrum", "report": ["Optical spectrum by independent particles, in VASP with r²SCAN, on the structure that r²SCAN relaxed in our DFT code, without excitons, local fields, phonons or spin–orbit coupling. It takes from our DFT code what the highest bands add to ε₁. VASP's own direct gap at our DFT code's k-point is 4.84 eV, against 4.85 in our DFT code. VASP's spectrum is moved to the first run's gaps in HSE06, which weren't repeated here.", "It gives: Kane energy of the transition across the least direct gap, 0.99 eV; photon energy at which absorption reaches 1 per μm, 5.79 eV; height of the onset of absorption above the band gap, 0.09 eV; absorption coefficient at 589 nm, 0.00 per μm; spread of the onset of absorption between polarisations, 0.10 eV; refractive index at 589 nm, 1.75; birefringence at 589 nm, 0.142; electronic permittivity by independent particles, 2.95; Abbe number, 38.0; long-wave birefringence by independent particles, 0.132; limiting solar efficiency of a film 500 nm thick, 0.0%."]}], "notes_on_the_results": {"notes": ["Every transition is moved up by 0.92 eV, which makes the least direct gap 5.77 eV, as in HSE06. The band gap in HSE06 is 5.70 eV, and without phonons nothing is absorbed between the two.", "The transition across r²SCAN's least direct gap, at a point near k = (0.53, 0.41, 0.28), is weak: its Kane energy 2|p|²/m is 0.99 eV, as a mean over polarisations. The first transition at that point whose mean Kane energy is 1 eV or more lies 0.30 eV higher.", "Some polarisation reaches 1 per μm at 5.77 eV, and at 5.87 eV all of them do, a spread of 0.10 eV. The first polarisation lies at 49° from b and the last at 12° from c, 89° apart.", "Up to 13 eV, the mean ε₂, smoothed by 0.1 eV, has peaks of 2.6 at 6.7 eV, 3.1 at 8.2 eV and 3.0 at 11.2 eV.", "The onsets share the error of HSE06's gap. In our tests on crystals other than halides to which it gave 4 to 6 eV, HSE06 missed 14 measured band gaps by 0.4 eV on average, nearly always too narrow, and 28 edges of absorption by as much, either way."]}, "run_times": {"this_property": ["Our DFT code, HSE06 single point with band energies (11 atoms, 32 k-points, bands at 7 k-points): 28 s on 16 vCPUs (Intel Xeon).", "Our DFT code, r²SCAN single point with independent-particle optics (11 atoms, 96 k-points, 92 bands, k·p interpolation between the k-points): 80 s on 4 vCPUs (Intel Xeon).", "Our DFT code, r²SCAN single point with independent-particle optics (11 atoms, 96 k-points, 1 k-point for the optics, 29 empty bands): 23 s on 4 vCPUs (Intel Xeon).", "Together these used 14 vCPU-minutes."]}}